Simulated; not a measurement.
{"series": "on several surfaces: SiMe₃(NC₄H₈) binds at X–H and loses NC₄H₈ as pyrrolidine", "what_changes": "the surface", "about": "These values are gathered from the members' own records, and the series may have further members that aren't given here. A pair of members is compared in the methods that have both. The methods disagree on it if two put it in opposite orders, each by more than any stated margin, and it's otherwise too close to tell if one is within that margin. Signs are counted likewise. A percentage is null where the mean size is within the margin. Agreement between methods doesn't show that they're right.", "quantities": [{"quantity": "the barrier from the lowest earlier minimum on the surface to the saddle, in eV", "methods_and_checks": [{"for": ["Si(100)-(2×1), with one H on each dimer atom"], "about": "Plane-wave PAW DFT on slabs in the DFT code, with no zero-point terms. A learned potential proposed the structures, r²SCAN+rVV10 converged them, and any other method is a single point on those. This sort of step hasn't been checked against measurements. Where 17 of our saddles' energies from the gas were set against experiments, mostly for small molecules on silicon and metals, r²SCAN+rVV10 was off by 0.38 eV on average (70% of their mean size), and too low in 16. On the same structures the error was 0.30 eV (55%) in rev-vdW-DF2, 0.28 eV (51%) in RPBE. RPBE has no dispersion term, so can put a state that dispersion binds, as it does a large adsorbed molecule, far too high. The methods' agreement is therefore also counted without it. A value “on a cluster” is a hybrid's on the slab, corrected to the named method on a cluster that is cut from it, and so isn't independent of that hybrid's."}, {"for": ["amorphous SiO₂ with 4.1 OH per nm²", "α-cristobalite SiO₂(101) with 4.9 single silanols per nm²", "β-Si₃N₄(0001) with 6.0 NH₂ and 6.0 NH per nm²"], "about": "Plane-wave PAW DFT on slabs in the DFT code, with no zero-point terms. A learned potential proposed the structures, r²SCAN+rVV10 converged them, and any other method is a single point on those. This sort of step missed our check against measurements. Against 4 measured apparent activation energies, of silanes with silica's OH and of water with Al–CH₃, with zero-point terms added, r²SCAN+rVV10 was off by 0.27 eV on average (31% of their mean size), and too low in 2. On the same structures the error was 0.26 eV (30%) in HSE06-D3(BJ), 0.28 eV (33%) in rev-vdW-DF2, 0.48 eV (56%) in RPBE. Of 5 differences over 0.3 eV between those cases, r²SCAN+rVV10 had the right sign in 3, and was off by 0.45 eV (55%) on average. One reference was measured in supercritical CO₂, and one is our slope through two measured rates. No barrier of a metal precursor, or on a nitride, was checked. As a rough test of energies, one molecule's ligand exchanges in r²SCAN+rVV10 released this share of a whole cycle's measured heat, which includes the film's condensation: 72% for Al₂O₃. RPBE has no dispersion term, so can put a state that dispersion binds, as it does a large adsorbed molecule, far too high. The methods' agreement is therefore also counted without it. A value “on a cluster” is a hybrid's on the slab, corrected to the named method on a cluster that is cut from it, and so isn't independent of that hybrid's."}, {"for": ["hydroxylated monoclinic HfO₂(-111), with 2.3 terminal OH and 2.3 bridging OH per nm²", "hydroxylated α-Al₂O₃(0001), with 15.3 bridging OH per nm²"], "about": "Plane-wave PAW DFT on slabs in the DFT code, with no zero-point terms. A learned potential proposed the structures, r²SCAN+rVV10 converged them, and any other method is a single point on those. This sort of step missed our check against measurements. Against 4 measured apparent activation energies, of silanes with silica's OH and of water with Al–CH₃, with zero-point terms added, r²SCAN+rVV10 was off by 0.27 eV on average (31% of their mean size), and too low in 2. On the same structures the error was 0.26 eV (30%) in HSE06-D3(BJ), 0.28 eV (33%) in rev-vdW-DF2, 0.48 eV (56%) in RPBE. Of 5 differences over 0.3 eV between those cases, r²SCAN+rVV10 had the right sign in 3, and was off by 0.45 eV (55%) on average. One reference was measured in supercritical CO₂, and one is our slope through two measured rates. No barrier of a metal precursor, or on a nitride, was checked. As a rough test of energies, one molecule's ligand exchanges in r²SCAN+rVV10 released this share of a whole cycle's measured heat, which includes the film's condensation: 72% for Al₂O₃. RPBE has no dispersion term, so can put a state that dispersion binds, as it does a large adsorbed molecule, far too high. The methods' agreement is therefore also counted without it."}], "members": [{"member": "Si(100)-(2×1), with one H on each dimer atom", "r²SCAN+rVV10": 1.2, "CCSD(T) on a cluster": 1.28, "HSE06-D3(BJ)": 1.09, "rev-vdW-DF2": 1.15, "RPBE": 1.5, "ωB97M-V": 1.3}, {"member": "amorphous SiO₂ with 4.1 OH per nm²", "note": "Its own record lists a doubt. It lies at whichever site of one amorphous patch its own search chose, so a difference from another member can be that of their sites.", "r²SCAN+rVV10": 0.48, "CCSD(T) on a cluster": 0.41, "HSE06-D3(BJ)": 0.53, "rev-vdW-DF2": 0.59, "RPBE": 0.88, "ωB97M-V": 0.42}, {"member": "hydroxylated monoclinic HfO₂(-111), with 2.3 terminal OH and 2.3 bridging OH per nm²", "note": "Its own record lists a doubt. It counts from the gas bound at another site.", "r²SCAN+rVV10": 1.13, "HSE06-D3(BJ)": 1.12, "rev-vdW-DF2": 0.91, "RPBE": 0.44, "ωB97M-V": 1.26}, {"member": "hydroxylated α-Al₂O₃(0001), with 15.3 bridging OH per nm²", "r²SCAN+rVV10": 2.03, "HSE06-D3(BJ)": 2.04, "rev-vdW-DF2": 2.0, "RPBE": 2.65, "ωB97M-V": 2.03}, {"member": "α-cristobalite SiO₂(101) with 4.9 single silanols per nm²", "note": "Its own record lists a doubt.", "r²SCAN+rVV10": 0.5, "CCSD(T) on a cluster": 0.45, "HSE06-D3(BJ)": 0.54, "rev-vdW-DF2": 0.5, "RPBE": 0.64, "ωB97M-V": 0.41}, {"member": "β-Si₃N₄(0001) with 6.0 NH₂ and 6.0 NH per nm²", "r²SCAN+rVV10": 1.65, "CCSD(T) on a cluster": 1.69, "HSE06-D3(BJ)": 1.63, "rev-vdW-DF2": 1.59, "RPBE": 2.21, "ωB97M-V": 1.71}], "agreement": {"margin": 0.03, "all methods but CCSD(T) on a cluster and RPBE": {"on_each_member's_sign": {"agree": 6, "disagree": 0}, "on_each_pair's_order": {"agree": 13, "disagree": 0, "too_close_to_tell": 2}}, "all methods": {"on_each_member's_sign": {"agree": 6, "disagree": 0}, "on_each_pair's_order": {"agree": 11, "disagree": 3, "too_close_to_tell": 1}}, "HSE06-D3(BJ) against r²SCAN+rVV10": {"on_each_member's_sign": {"agree": 6, "disagree": 0}, "on_each_pair's_order": {"agree": 13, "disagree": 0, "too_close_to_tell": 2}, "mean_difference": -0.00667, "mean_absolute_difference_as_percent_of_the_mean_size": 3.4, "mean_absolute_difference_in_changes_between_members_as_percent_of_their_mean_size": 8.9}, "rev-vdW-DF2 against r²SCAN+rVV10": {"on_each_member's_sign": {"agree": 6, "disagree": 0}, "on_each_pair's_order": {"agree": 14, "disagree": 0, "too_close_to_tell": 1}, "mean_difference": -0.0417, "mean_absolute_difference_as_percent_of_the_mean_size": 6.7, "mean_absolute_difference_in_changes_between_members_as_percent_of_their_mean_size": 16.4}, "ωB97M-V against r²SCAN+rVV10": {"on_each_member's_sign": {"agree": 6, "disagree": 0}, "on_each_pair's_order": {"agree": 14, "disagree": 0, "too_close_to_tell": 1}, "mean_difference": 0.0233, "mean_absolute_difference_as_percent_of_the_mean_size": 6.3, "mean_absolute_difference_in_changes_between_members_as_percent_of_their_mean_size": 14.6}, "RPBE against r²SCAN+rVV10": {"on_each_member's_sign": {"agree": 6, "disagree": 0}, "on_each_pair's_order": {"agree": 12, "disagree": 2, "too_close_to_tell": 1}, "mean_difference": 0.222, "mean_absolute_difference_as_percent_of_the_mean_size": 38.8, "mean_absolute_difference_in_changes_between_members_as_percent_of_their_mean_size": 70.2}, "CCSD(T) on a cluster against r²SCAN+rVV10": {"on_each_member's_sign": {"agree": 4, "disagree": 0}, "on_each_pair's_order": {"agree": 5, "disagree": 0, "too_close_to_tell": 1}, "mean_difference": 0.0, "mean_absolute_difference_as_percent_of_the_mean_size": 6.3, "mean_absolute_difference_in_changes_between_members_as_percent_of_their_mean_size": 12.8}}}, {"quantity": "the largest rise on the whole way from the reactants to the products, any desorption included, in eV", "methods_and_checks": [{"for": ["Si(100)-(2×1), with one H on each dimer atom"], "about": "Plane-wave PAW DFT on slabs in the DFT code, with no zero-point terms. A learned potential proposed the structures, r²SCAN+rVV10 converged them, and any other method is a single point on those. This sort of step hasn't been checked against measurements. Where 17 of our saddles' energies from the gas were set against experiments, mostly for small molecules on silicon and metals, r²SCAN+rVV10 was off by 0.38 eV on average (70% of their mean size), and too low in 16. On the same structures the error was 0.30 eV (55%) in rev-vdW-DF2, 0.28 eV (51%) in RPBE. RPBE has no dispersion term, so can put a state that dispersion binds, as it does a large adsorbed molecule, far too high. The methods' agreement is therefore also counted without it. A value “on a cluster” is a hybrid's on the slab, corrected to the named method on a cluster that is cut from it, and so isn't independent of that hybrid's."}, {"for": ["amorphous SiO₂ with 4.1 OH per nm²", "α-cristobalite SiO₂(101) with 4.9 single silanols per nm²", "β-Si₃N₄(0001) with 6.0 NH₂ and 6.0 NH per nm²"], "about": "Plane-wave PAW DFT on slabs in the DFT code, with no zero-point terms. A learned potential proposed the structures, r²SCAN+rVV10 converged them, and any other method is a single point on those. This sort of step missed our check against measurements. Against 4 measured apparent activation energies, of silanes with silica's OH and of water with Al–CH₃, with zero-point terms added, r²SCAN+rVV10 was off by 0.27 eV on average (31% of their mean size), and too low in 2. On the same structures the error was 0.26 eV (30%) in HSE06-D3(BJ), 0.28 eV (33%) in rev-vdW-DF2, 0.48 eV (56%) in RPBE. Of 5 differences over 0.3 eV between those cases, r²SCAN+rVV10 had the right sign in 3, and was off by 0.45 eV (55%) on average. One reference was measured in supercritical CO₂, and one is our slope through two measured rates. No barrier of a metal precursor, or on a nitride, was checked. As a rough test of energies, one molecule's ligand exchanges in r²SCAN+rVV10 released this share of a whole cycle's measured heat, which includes the film's condensation: 72% for Al₂O₃. RPBE has no dispersion term, so can put a state that dispersion binds, as it does a large adsorbed molecule, far too high. The methods' agreement is therefore also counted without it. A value “on a cluster” is a hybrid's on the slab, corrected to the named method on a cluster that is cut from it, and so isn't independent of that hybrid's."}, {"for": ["hydroxylated monoclinic HfO₂(-111), with 2.3 terminal OH and 2.3 bridging OH per nm²", "hydroxylated α-Al₂O₃(0001), with 15.3 bridging OH per nm²"], "about": "Plane-wave PAW DFT on slabs in the DFT code, with no zero-point terms. A learned potential proposed the structures, r²SCAN+rVV10 converged them, and any other method is a single point on those. This sort of step missed our check against measurements. Against 4 measured apparent activation energies, of silanes with silica's OH and of water with Al–CH₃, with zero-point terms added, r²SCAN+rVV10 was off by 0.27 eV on average (31% of their mean size), and too low in 2. On the same structures the error was 0.26 eV (30%) in HSE06-D3(BJ), 0.28 eV (33%) in rev-vdW-DF2, 0.48 eV (56%) in RPBE. Of 5 differences over 0.3 eV between those cases, r²SCAN+rVV10 had the right sign in 3, and was off by 0.45 eV (55%) on average. One reference was measured in supercritical CO₂, and one is our slope through two measured rates. No barrier of a metal precursor, or on a nitride, was checked. As a rough test of energies, one molecule's ligand exchanges in r²SCAN+rVV10 released this share of a whole cycle's measured heat, which includes the film's condensation: 72% for Al₂O₃. RPBE has no dispersion term, so can put a state that dispersion binds, as it does a large adsorbed molecule, far too high. The methods' agreement is therefore also counted without it."}], "members": [{"member": "Si(100)-(2×1), with one H on each dimer atom", "r²SCAN+rVV10": 1.2, "CCSD(T) on a cluster": 1.28, "HSE06-D3(BJ)": 1.09, "rev-vdW-DF2": 1.15, "RPBE": 1.87, "ωB97M-V": 1.3}, {"member": "amorphous SiO₂ with 4.1 OH per nm²", "note": "Its own record lists a doubt. It lies at whichever site of one amorphous patch its own search chose, so a difference from another member can be that of their sites.", "r²SCAN+rVV10": 0.92, "CCSD(T) on a cluster": 0.89, "HSE06-D3(BJ)": 0.95, "rev-vdW-DF2": 0.91, "RPBE": 0.88, "ωB97M-V": 0.88}, {"member": "hydroxylated monoclinic HfO₂(-111), with 2.3 terminal OH and 2.3 bridging OH per nm²", "note": "Its own record lists a doubt. It counts from the gas bound at another site.", "r²SCAN+rVV10": 1.13, "HSE06-D3(BJ)": 1.12, "rev-vdW-DF2": 0.91, "RPBE": 1.26, "ωB97M-V": 1.26}, {"member": "hydroxylated α-Al₂O₃(0001), with 15.3 bridging OH per nm²", "r²SCAN+rVV10": 2.03, "HSE06-D3(BJ)": 2.04, "rev-vdW-DF2": 2.0, "RPBE": 3.11, "ωB97M-V": 2.03}, {"member": "α-cristobalite SiO₂(101) with 4.9 single silanols per nm²", "note": "Its own record lists a doubt.", "r²SCAN+rVV10": 0.5, "CCSD(T) on a cluster": 0.45, "HSE06-D3(BJ)": 0.54, "rev-vdW-DF2": 0.52, "RPBE": 0.73, "ωB97M-V": 0.41}, {"member": "β-Si₃N₄(0001) with 6.0 NH₂ and 6.0 NH per nm²", "r²SCAN+rVV10": 1.65, "CCSD(T) on a cluster": 1.69, "HSE06-D3(BJ)": 1.63, "rev-vdW-DF2": 1.59, "RPBE": 2.58, "ωB97M-V": 1.71}], "agreement": {"margin": 0.03, "all methods but CCSD(T) on a cluster and RPBE": {"on_each_member's_sign": {"agree": 6, "disagree": 0}, "on_each_pair's_order": {"agree": 13, "disagree": 0, "too_close_to_tell": 2}}, "all methods": {"on_each_member's_sign": {"agree": 6, "disagree": 0}, "on_each_pair's_order": {"agree": 13, "disagree": 0, "too_close_to_tell": 2}}, "HSE06-D3(BJ) against r²SCAN+rVV10": {"on_each_member's_sign": {"agree": 6, "disagree": 0}, "on_each_pair's_order": {"agree": 14, "disagree": 0, "too_close_to_tell": 1}, "mean_difference": -0.01, "mean_absolute_difference_as_percent_of_the_mean_size": 3.0, "mean_absolute_difference_in_changes_between_members_as_percent_of_their_mean_size": 9.3}, "rev-vdW-DF2 against r²SCAN+rVV10": {"on_each_member's_sign": {"agree": 6, "disagree": 0}, "on_each_pair's_order": {"agree": 14, "disagree": 0, "too_close_to_tell": 1}, "mean_difference": -0.0583, "mean_absolute_difference_as_percent_of_the_mean_size": 5.2, "mean_absolute_difference_in_changes_between_members_as_percent_of_their_mean_size": 13.8}, "ωB97M-V against r²SCAN+rVV10": {"on_each_member's_sign": {"agree": 6, "disagree": 0}, "on_each_pair's_order": {"agree": 15, "disagree": 0}, "mean_difference": 0.0267, "mean_absolute_difference_as_percent_of_the_mean_size": 5.7, "mean_absolute_difference_in_changes_between_members_as_percent_of_their_mean_size": 15.9}, "RPBE against r²SCAN+rVV10": {"on_each_member's_sign": {"agree": 6, "disagree": 0}, "on_each_pair's_order": {"agree": 15, "disagree": 0}, "mean_difference": 0.5, "mean_absolute_difference_as_percent_of_the_mean_size": 41.5, "mean_absolute_difference_in_changes_between_members_as_percent_of_their_mean_size": 85.2}, "CCSD(T) on a cluster against r²SCAN+rVV10": {"on_each_member's_sign": {"agree": 4, "disagree": 0}, "on_each_pair's_order": {"agree": 6, "disagree": 0}, "mean_difference": 0.01, "mean_absolute_difference_as_percent_of_the_mean_size": 4.7, "mean_absolute_difference_in_changes_between_members_as_percent_of_their_mean_size": 12.3}}}, {"quantity": "the saddle's energy from the gas, in eV", "methods_and_checks": [{"for": ["Si(100)-(2×1), with one H on each dimer atom"], "about": "Plane-wave PAW DFT on slabs in the DFT code, with no zero-point terms. A learned potential proposed the structures, r²SCAN+rVV10 converged them, and any other method is a single point on those. This sort of step hasn't been checked against measurements. Where 17 of our saddles' energies from the gas were set against experiments, mostly for small molecules on silicon and metals, r²SCAN+rVV10 was off by 0.38 eV on average (70% of their mean size), and too low in 16. On the same structures the error was 0.30 eV (55%) in rev-vdW-DF2, 0.28 eV (51%) in RPBE. RPBE has no dispersion term, so can put a state that dispersion binds, as it does a large adsorbed molecule, far too high. The methods' agreement is therefore also counted without it. A value “on a cluster” is a hybrid's on the slab, corrected to the named method on a cluster that is cut from it, and so isn't independent of that hybrid's."}, {"for": ["amorphous SiO₂ with 4.1 OH per nm²", "α-cristobalite SiO₂(101) with 4.9 single silanols per nm²", "β-Si₃N₄(0001) with 6.0 NH₂ and 6.0 NH per nm²"], "about": "Plane-wave PAW DFT on slabs in the DFT code, with no zero-point terms. A learned potential proposed the structures, r²SCAN+rVV10 converged them, and any other method is a single point on those. This sort of step missed our check against measurements. Against 4 measured apparent activation energies, of silanes with silica's OH and of water with Al–CH₃, with zero-point terms added, r²SCAN+rVV10 was off by 0.27 eV on average (31% of their mean size), and too low in 2. On the same structures the error was 0.26 eV (30%) in HSE06-D3(BJ), 0.28 eV (33%) in rev-vdW-DF2, 0.48 eV (56%) in RPBE. Of 5 differences over 0.3 eV between those cases, r²SCAN+rVV10 had the right sign in 3, and was off by 0.45 eV (55%) on average. One reference was measured in supercritical CO₂, and one is our slope through two measured rates. No barrier of a metal precursor, or on a nitride, was checked. As a rough test of energies, one molecule's ligand exchanges in r²SCAN+rVV10 released this share of a whole cycle's measured heat, which includes the film's condensation: 72% for Al₂O₃. RPBE has no dispersion term, so can put a state that dispersion binds, as it does a large adsorbed molecule, far too high. The methods' agreement is therefore also counted without it. A value “on a cluster” is a hybrid's on the slab, corrected to the named method on a cluster that is cut from it, and so isn't independent of that hybrid's."}, {"for": ["hydroxylated monoclinic HfO₂(-111), with 2.3 terminal OH and 2.3 bridging OH per nm²", "hydroxylated α-Al₂O₃(0001), with 15.3 bridging OH per nm²"], "about": "Plane-wave PAW DFT on slabs in the DFT code, with no zero-point terms. A learned potential proposed the structures, r²SCAN+rVV10 converged them, and any other method is a single point on those. This sort of step missed our check against measurements. Against 4 measured apparent activation energies, of silanes with silica's OH and of water with Al–CH₃, with zero-point terms added, r²SCAN+rVV10 was off by 0.27 eV on average (31% of their mean size), and too low in 2. On the same structures the error was 0.26 eV (30%) in HSE06-D3(BJ), 0.28 eV (33%) in rev-vdW-DF2, 0.48 eV (56%) in RPBE. Of 5 differences over 0.3 eV between those cases, r²SCAN+rVV10 had the right sign in 3, and was off by 0.45 eV (55%) on average. One reference was measured in supercritical CO₂, and one is our slope through two measured rates. No barrier of a metal precursor, or on a nitride, was checked. As a rough test of energies, one molecule's ligand exchanges in r²SCAN+rVV10 released this share of a whole cycle's measured heat, which includes the film's condensation: 72% for Al₂O₃. RPBE has no dispersion term, so can put a state that dispersion binds, as it does a large adsorbed molecule, far too high. The methods' agreement is therefore also counted without it."}], "members": [{"member": "Si(100)-(2×1), with one H on each dimer atom", "r²SCAN+rVV10": 0.7, "CCSD(T) on a cluster": 0.68, "HSE06-D3(BJ)": 0.44, "rev-vdW-DF2": 0.63, "RPBE": 1.87, "ωB97M-V": 0.68}, {"member": "amorphous SiO₂ with 4.1 OH per nm²", "note": "Its own record lists a doubt. It lies at whichever site of one amorphous patch its own search chose, so a difference from another member can be that of their sites.", "r²SCAN+rVV10": -0.76, "CCSD(T) on a cluster": -0.78, "HSE06-D3(BJ)": -0.79, "rev-vdW-DF2": -0.66, "RPBE": 0.73, "ωB97M-V": -0.79}, {"member": "hydroxylated monoclinic HfO₂(-111), with 2.3 terminal OH and 2.3 bridging OH per nm²", "note": "Its own record lists a doubt.", "r²SCAN+rVV10": -0.25, "HSE06-D3(BJ)": -0.35, "rev-vdW-DF2": -0.16, "RPBE": 1.26, "ωB97M-V": -0.24}, {"member": "hydroxylated α-Al₂O₃(0001), with 15.3 bridging OH per nm²", "r²SCAN+rVV10": 1.13, "HSE06-D3(BJ)": 1.05, "rev-vdW-DF2": 1.22, "RPBE": 3.11, "ωB97M-V": 1.06}, {"member": "α-cristobalite SiO₂(101) with 4.9 single silanols per nm²", "note": "Its own record lists a doubt.", "r²SCAN+rVV10": -0.59, "CCSD(T) on a cluster": -0.59, "HSE06-D3(BJ)": -0.57, "rev-vdW-DF2": -0.51, "RPBE": 0.72, "ωB97M-V": -0.64}, {"member": "β-Si₃N₄(0001) with 6.0 NH₂ and 6.0 NH per nm²", "r²SCAN+rVV10": 1.0, "CCSD(T) on a cluster": 1.0, "HSE06-D3(BJ)": 0.92, "rev-vdW-DF2": 1.03, "RPBE": 2.58, "ωB97M-V": 1.01}], "agreement": {"margin": 0.03, "all methods but CCSD(T) on a cluster and RPBE": {"on_each_member's_sign": {"agree": 6, "disagree": 0}, "on_each_pair's_order": {"agree": 15, "disagree": 0}}, "all methods": {"on_each_member's_sign": {"agree": 3, "disagree": 3}, "on_each_pair's_order": {"agree": 14, "disagree": 0, "too_close_to_tell": 1}}, "HSE06-D3(BJ) against r²SCAN+rVV10": {"on_each_member's_sign": {"agree": 6, "disagree": 0}, "on_each_pair's_order": {"agree": 15, "disagree": 0}, "mean_difference": -0.0883, "mean_absolute_difference_as_percent_of_the_mean_size": 12.9, "mean_absolute_difference_in_changes_between_members_as_percent_of_their_mean_size": 10.6}, "rev-vdW-DF2 against r²SCAN+rVV10": {"on_each_member's_sign": {"agree": 6, "disagree": 0}, "on_each_pair's_order": {"agree": 15, "disagree": 0}, "mean_difference": 0.0533, "mean_absolute_difference_as_percent_of_the_mean_size": 10.4, "mean_absolute_difference_in_changes_between_members_as_percent_of_their_mean_size": 6.9}, "ωB97M-V against r²SCAN+rVV10": {"on_each_member's_sign": {"agree": 6, "disagree": 0}, "on_each_pair's_order": {"agree": 15, "disagree": 0}, "mean_difference": -0.025, "mean_absolute_difference_as_percent_of_the_mean_size": 4.3, "mean_absolute_difference_in_changes_between_members_as_percent_of_their_mean_size": 3.9}, "RPBE against r²SCAN+rVV10": {"on_each_member's_sign": {"agree": 3, "disagree": 3}, "on_each_pair's_order": {"agree": 14, "disagree": 0, "too_close_to_tell": 1}, "mean_difference": 1.51, "mean_absolute_difference_as_percent_of_the_mean_size": 204.1, "mean_absolute_difference_in_changes_between_members_as_percent_of_their_mean_size": 32.2}, "CCSD(T) on a cluster against r²SCAN+rVV10": {"on_each_member's_sign": {"agree": 4, "disagree": 0}, "on_each_pair's_order": {"agree": 6, "disagree": 0}, "mean_difference": -0.01, "mean_absolute_difference_as_percent_of_the_mean_size": 1.3, "mean_absolute_difference_in_changes_between_members_as_percent_of_their_mean_size": 1.2}}}, {"quantity": "the adsorption energy, in eV", "methods_and_checks": [{"for": ["Si(100)-(2×1), with one H on each dimer atom"], "about": "Plane-wave PAW DFT on slabs in the DFT code, with no zero-point terms. A learned potential proposed the structures, r²SCAN+rVV10 converged them, and any other method is a single point on those. This sort of step hasn't been checked against measurements. Where 17 of our saddles' energies from the gas were set against experiments, mostly for small molecules on silicon and metals, r²SCAN+rVV10 was off by 0.38 eV on average (70% of their mean size), and too low in 16. On the same structures the error was 0.30 eV (55%) in rev-vdW-DF2, 0.28 eV (51%) in RPBE. RPBE has no dispersion term, so can put a state that dispersion binds, as it does a large adsorbed molecule, far too high. The methods' agreement is therefore also counted without it. A value “on a cluster” is a hybrid's on the slab, corrected to the named method on a cluster that is cut from it, and so isn't independent of that hybrid's."}, {"for": ["amorphous SiO₂ with 4.1 OH per nm²", "α-cristobalite SiO₂(101) with 4.9 single silanols per nm²", "β-Si₃N₄(0001) with 6.0 NH₂ and 6.0 NH per nm²"], "about": "Plane-wave PAW DFT on slabs in the DFT code, with no zero-point terms. A learned potential proposed the structures, r²SCAN+rVV10 converged them, and any other method is a single point on those. This sort of step missed our check against measurements. Against 4 measured apparent activation energies, of silanes with silica's OH and of water with Al–CH₃, with zero-point terms added, r²SCAN+rVV10 was off by 0.27 eV on average (31% of their mean size), and too low in 2. On the same structures the error was 0.26 eV (30%) in HSE06-D3(BJ), 0.28 eV (33%) in rev-vdW-DF2, 0.48 eV (56%) in RPBE. Of 5 differences over 0.3 eV between those cases, r²SCAN+rVV10 had the right sign in 3, and was off by 0.45 eV (55%) on average. One reference was measured in supercritical CO₂, and one is our slope through two measured rates. No barrier of a metal precursor, or on a nitride, was checked. As a rough test of energies, one molecule's ligand exchanges in r²SCAN+rVV10 released this share of a whole cycle's measured heat, which includes the film's condensation: 72% for Al₂O₃. RPBE has no dispersion term, so can put a state that dispersion binds, as it does a large adsorbed molecule, far too high. The methods' agreement is therefore also counted without it. A value “on a cluster” is a hybrid's on the slab, corrected to the named method on a cluster that is cut from it, and so isn't independent of that hybrid's."}, {"for": ["hydroxylated monoclinic HfO₂(-111), with 2.3 terminal OH and 2.3 bridging OH per nm²", "hydroxylated α-Al₂O₃(0001), with 15.3 bridging OH per nm²"], "about": "Plane-wave PAW DFT on slabs in the DFT code, with no zero-point terms. A learned potential proposed the structures, r²SCAN+rVV10 converged them, and any other method is a single point on those. This sort of step missed our check against measurements. Against 4 measured apparent activation energies, of silanes with silica's OH and of water with Al–CH₃, with zero-point terms added, r²SCAN+rVV10 was off by 0.27 eV on average (31% of their mean size), and too low in 2. On the same structures the error was 0.26 eV (30%) in HSE06-D3(BJ), 0.28 eV (33%) in rev-vdW-DF2, 0.48 eV (56%) in RPBE. Of 5 differences over 0.3 eV between those cases, r²SCAN+rVV10 had the right sign in 3, and was off by 0.45 eV (55%) on average. One reference was measured in supercritical CO₂, and one is our slope through two measured rates. No barrier of a metal precursor, or on a nitride, was checked. As a rough test of energies, one molecule's ligand exchanges in r²SCAN+rVV10 released this share of a whole cycle's measured heat, which includes the film's condensation: 72% for Al₂O₃. RPBE has no dispersion term, so can put a state that dispersion binds, as it does a large adsorbed molecule, far too high. The methods' agreement is therefore also counted without it."}], "members": [{"member": "Si(100)-(2×1), with one H on each dimer atom", "r²SCAN+rVV10": -0.51, "CCSD(T) on a cluster": -0.6, "HSE06-D3(BJ)": -0.65, "rev-vdW-DF2": -0.52, "RPBE": 0.37, "ωB97M-V": -0.62}, {"member": "amorphous SiO₂ with 4.1 OH per nm²", "note": "Its own record lists a doubt. It lies at whichever site of one amorphous patch its own search chose, so a difference from another member can be that of their sites.", "r²SCAN+rVV10": -1.2, "CCSD(T) on a cluster": -1.16, "HSE06-D3(BJ)": -1.27, "rev-vdW-DF2": -1.16, "RPBE": -0.14, "ωB97M-V": -1.16}, {"member": "hydroxylated monoclinic HfO₂(-111), with 2.3 terminal OH and 2.3 bridging OH per nm²", "note": "Its own record lists a doubt.", "r²SCAN+rVV10": -1.38, "HSE06-D3(BJ)": -1.46, "rev-vdW-DF2": -1.07, "RPBE": 0.83, "ωB97M-V": -1.5}, {"member": "hydroxylated α-Al₂O₃(0001), with 15.3 bridging OH per nm²", "r²SCAN+rVV10": -0.89, "HSE06-D3(BJ)": -0.98, "rev-vdW-DF2": -0.77, "RPBE": 0.46, "ωB97M-V": -0.97}, {"member": "α-cristobalite SiO₂(101) with 4.9 single silanols per nm²", "note": "Its own record lists a doubt.", "r²SCAN+rVV10": -1.09, "CCSD(T) on a cluster": -1.05, "HSE06-D3(BJ)": -1.11, "rev-vdW-DF2": -1.01, "RPBE": 0.07, "ωB97M-V": -1.04}, {"member": "β-Si₃N₄(0001) with 6.0 NH₂ and 6.0 NH per nm²", "r²SCAN+rVV10": -0.65, "CCSD(T) on a cluster": -0.69, "HSE06-D3(BJ)": -0.71, "rev-vdW-DF2": -0.56, "RPBE": 0.37, "ωB97M-V": -0.7}], "agreement": {"margin": 0.03, "all methods but CCSD(T) on a cluster and RPBE": {"on_each_member's_sign": {"agree": 6, "disagree": 0}, "on_each_pair's_order": {"agree": 14, "disagree": 1}}, "all methods": {"on_each_member's_sign": {"agree": 1, "disagree": 5}, "on_each_pair's_order": {"agree": 7, "disagree": 7, "too_close_to_tell": 1}}, "HSE06-D3(BJ) against r²SCAN+rVV10": {"on_each_member's_sign": {"agree": 6, "disagree": 0}, "on_each_pair's_order": {"agree": 15, "disagree": 0}, "mean_difference": -0.0767, "mean_absolute_difference_as_percent_of_the_mean_size": 8.0, "mean_absolute_difference_in_changes_between_members_as_percent_of_their_mean_size": 11.3}, "rev-vdW-DF2 against r²SCAN+rVV10": {"on_each_member's_sign": {"agree": 6, "disagree": 0}, "on_each_pair's_order": {"agree": 14, "disagree": 1}, "mean_difference": 0.105, "mean_absolute_difference_as_percent_of_the_mean_size": 11.4, "mean_absolute_difference_in_changes_between_members_as_percent_of_their_mean_size": 29.8}, "ωB97M-V against r²SCAN+rVV10": {"on_each_member's_sign": {"agree": 6, "disagree": 0}, "on_each_pair's_order": {"agree": 15, "disagree": 0}, "mean_difference": -0.045, "mean_absolute_difference_as_percent_of_the_mean_size": 7.9, "mean_absolute_difference_in_changes_between_members_as_percent_of_their_mean_size": 21.5}, "RPBE against r²SCAN+rVV10": {"on_each_member's_sign": {"agree": 1, "disagree": 5}, "on_each_pair's_order": {"agree": 7, "disagree": 7, "too_close_to_tell": 1}, "mean_difference": 1.28, "mean_absolute_difference_as_percent_of_the_mean_size": 134.3, "mean_absolute_difference_in_changes_between_members_as_percent_of_their_mean_size": 124.8}, "CCSD(T) on a cluster against r²SCAN+rVV10": {"on_each_member's_sign": {"agree": 4, "disagree": 0}, "on_each_pair's_order": {"agree": 6, "disagree": 0}, "mean_difference": -0.0125, "mean_absolute_difference_as_percent_of_the_mean_size": 6.1, "mean_absolute_difference_in_changes_between_members_as_percent_of_their_mean_size": 18.7}}}, {"quantity": "the reaction energy, in eV", "methods_and_checks": [{"for": ["Si(100)-(2×1), with one H on each dimer atom"], "about": "Plane-wave PAW DFT on slabs in the DFT code, with no zero-point terms. A learned potential proposed the structures, r²SCAN+rVV10 converged them, and any other method is a single point on those. This sort of step hasn't been checked against measurements. Where 17 of our saddles' energies from the gas were set against experiments, mostly for small molecules on silicon and metals, r²SCAN+rVV10 was off by 0.38 eV on average (70% of their mean size), and too low in 16. On the same structures the error was 0.30 eV (55%) in rev-vdW-DF2, 0.28 eV (51%) in RPBE. RPBE has no dispersion term, so can put a state that dispersion binds, as it does a large adsorbed molecule, far too high. The methods' agreement is therefore also counted without it. A value “on a cluster” is a hybrid's on the slab, corrected to the named method on a cluster that is cut from it, and so isn't independent of that hybrid's."}, {"for": ["amorphous SiO₂ with 4.1 OH per nm²", "α-cristobalite SiO₂(101) with 4.9 single silanols per nm²", "β-Si₃N₄(0001) with 6.0 NH₂ and 6.0 NH per nm²"], "about": "Plane-wave PAW DFT on slabs in the DFT code, with no zero-point terms. A learned potential proposed the structures, r²SCAN+rVV10 converged them, and any other method is a single point on those. This sort of step missed our check against measurements. Against 4 measured apparent activation energies, of silanes with silica's OH and of water with Al–CH₃, with zero-point terms added, r²SCAN+rVV10 was off by 0.27 eV on average (31% of their mean size), and too low in 2. On the same structures the error was 0.26 eV (30%) in HSE06-D3(BJ), 0.28 eV (33%) in rev-vdW-DF2, 0.48 eV (56%) in RPBE. Of 5 differences over 0.3 eV between those cases, r²SCAN+rVV10 had the right sign in 3, and was off by 0.45 eV (55%) on average. One reference was measured in supercritical CO₂, and one is our slope through two measured rates. No barrier of a metal precursor, or on a nitride, was checked. As a rough test of energies, one molecule's ligand exchanges in r²SCAN+rVV10 released this share of a whole cycle's measured heat, which includes the film's condensation: 72% for Al₂O₃. RPBE has no dispersion term, so can put a state that dispersion binds, as it does a large adsorbed molecule, far too high. The methods' agreement is therefore also counted without it. A value “on a cluster” is a hybrid's on the slab, corrected to the named method on a cluster that is cut from it, and so isn't independent of that hybrid's."}, {"for": ["hydroxylated monoclinic HfO₂(-111), with 2.3 terminal OH and 2.3 bridging OH per nm²", "hydroxylated α-Al₂O₃(0001), with 15.3 bridging OH per nm²"], "about": "Plane-wave PAW DFT on slabs in the DFT code, with no zero-point terms. A learned potential proposed the structures, r²SCAN+rVV10 converged them, and any other method is a single point on those. This sort of step missed our check against measurements. Against 4 measured apparent activation energies, of silanes with silica's OH and of water with Al–CH₃, with zero-point terms added, r²SCAN+rVV10 was off by 0.27 eV on average (31% of their mean size), and too low in 2. On the same structures the error was 0.26 eV (30%) in HSE06-D3(BJ), 0.28 eV (33%) in rev-vdW-DF2, 0.48 eV (56%) in RPBE. Of 5 differences over 0.3 eV between those cases, r²SCAN+rVV10 had the right sign in 3, and was off by 0.45 eV (55%) on average. One reference was measured in supercritical CO₂, and one is our slope through two measured rates. No barrier of a metal precursor, or on a nitride, was checked. As a rough test of energies, one molecule's ligand exchanges in r²SCAN+rVV10 released this share of a whole cycle's measured heat, which includes the film's condensation: 72% for Al₂O₃. RPBE has no dispersion term, so can put a state that dispersion binds, as it does a large adsorbed molecule, far too high. The methods' agreement is therefore also counted without it."}], "members": [{"member": "Si(100)-(2×1), with one H on each dimer atom", "r²SCAN+rVV10": 0.17, "CCSD(T) on a cluster": 0.12, "HSE06-D3(BJ)": -0.09, "rev-vdW-DF2": 0.11, "RPBE": 0.44, "ωB97M-V": 0.16}, {"member": "amorphous SiO₂ with 4.1 OH per nm²", "note": "Its own record lists a doubt. It lies at whichever site of one amorphous patch its own search chose, so a difference from another member can be that of their sites.", "r²SCAN+rVV10": -0.97, "CCSD(T) on a cluster": -0.98, "HSE06-D3(BJ)": -1.02, "rev-vdW-DF2": -0.89, "RPBE": -0.58, "ωB97M-V": -0.98}, {"member": "hydroxylated monoclinic HfO₂(-111), with 2.3 terminal OH and 2.3 bridging OH per nm²", "note": "Its own record lists a doubt.", "r²SCAN+rVV10": -1.01, "HSE06-D3(BJ)": -1.14, "rev-vdW-DF2": -0.85, "RPBE": -0.41, "ωB97M-V": -1.06}, {"member": "hydroxylated α-Al₂O₃(0001), with 15.3 bridging OH per nm²", "r²SCAN+rVV10": -0.49, "HSE06-D3(BJ)": -0.58, "rev-vdW-DF2": -0.37, "RPBE": 0.39, "ωB97M-V": -0.55}, {"member": "α-cristobalite SiO₂(101) with 4.9 single silanols per nm²", "note": "Its own record lists a doubt. In RPBE another of its products lies lower.", "r²SCAN+rVV10": -0.95, "HSE06-D3(BJ)": -1.02, "rev-vdW-DF2": -0.87, "RPBE": -0.61, "ωB97M-V": -0.96}, {"member": "β-Si₃N₄(0001) with 6.0 NH₂ and 6.0 NH per nm²", "r²SCAN+rVV10": -0.3, "CCSD(T) on a cluster": -0.33, "HSE06-D3(BJ)": -0.44, "rev-vdW-DF2": -0.24, "RPBE": 0.19, "ωB97M-V": -0.32}], "agreement": {"margin": 0.03, "all methods but CCSD(T) on a cluster and RPBE": {"on_each_member's_sign": {"agree": 5, "disagree": 1}, "on_each_pair's_order": {"agree": 12, "disagree": 1, "too_close_to_tell": 2}}, "all methods": {"on_each_member's_sign": {"agree": 3, "disagree": 3}, "on_each_pair's_order": {"agree": 11, "disagree": 3, "too_close_to_tell": 1}}, "HSE06-D3(BJ) against r²SCAN+rVV10": {"on_each_member's_sign": {"agree": 5, "disagree": 1}, "on_each_pair's_order": {"agree": 14, "disagree": 0, "too_close_to_tell": 1}, "mean_difference": -0.123, "mean_absolute_difference_as_percent_of_the_mean_size": 19.0, "mean_absolute_difference_in_changes_between_members_as_percent_of_their_mean_size": 15.5}, "rev-vdW-DF2 against r²SCAN+rVV10": {"on_each_member's_sign": {"agree": 6, "disagree": 0}, "on_each_pair's_order": {"agree": 12, "disagree": 1, "too_close_to_tell": 2}, "mean_difference": 0.0733, "mean_absolute_difference_as_percent_of_the_mean_size": 14.4, "mean_absolute_difference_in_changes_between_members_as_percent_of_their_mean_size": 15.3}, "ωB97M-V against r²SCAN+rVV10": {"on_each_member's_sign": {"agree": 6, "disagree": 0}, "on_each_pair's_order": {"agree": 14, "disagree": 0, "too_close_to_tell": 1}, "mean_difference": -0.0267, "mean_absolute_difference_as_percent_of_the_mean_size": 4.1, "mean_absolute_difference_in_changes_between_members_as_percent_of_their_mean_size": 4.5}, "RPBE against r²SCAN+rVV10": {"on_each_member's_sign": {"agree": 4, "disagree": 2}, "on_each_pair's_order": {"agree": 11, "disagree": 3, "too_close_to_tell": 1}, "mean_difference": 0.495, "mean_absolute_difference_as_percent_of_the_mean_size": 76.3, "mean_absolute_difference_in_changes_between_members_as_percent_of_their_mean_size": 47.0}, "CCSD(T) on a cluster against r²SCAN+rVV10": {"on_each_member's_sign": {"agree": 3, "disagree": 0}, "on_each_pair's_order": {"agree": 3, "disagree": 0}, "mean_difference": -0.03, "mean_absolute_difference_as_percent_of_the_mean_size": 6.3, "mean_absolute_difference_in_changes_between_members_as_percent_of_their_mean_size": 3.5}}}]}